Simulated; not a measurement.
{"formula": "Ba2Pt4Zn5", "space_group": "Fmmm", "property": "relaxed structure and formation energy", "method": {"name": "r²SCAN", "program": "our DFT code", "known_error": "On alloys and other crystals with few anions or none in our tests, it missed measured formation enthalpies by 0.05 eV per atom and volumes by 1.5% on average. Its competing phases and elements may have used any of our builds. Put on one zero, their energies agreed within 0.13 meV per atom in nine of ten, but about one magnetic run in fifty ended in another state."}, "notes": ["A learned potential took the relaxation's first steps, and DFT finished it. No distortion of lower symmetry was looked for, except any that an order of spins or orbitals brings, so the crystal may be unstable against one.", "The values with spin–orbit coupling rest on a further run, with no atom moved. All the others leave it out. In our tests on six compounds, our DFT code and VASP differed by 0.01 eV per atom on average in the coupling's effect on the formation energy.", "The hull is built from a list of measured and predicted phases of these elements, in the same method. Most of those were relaxed by a learned potential and then loosely by DFT, which in a few left the potential's cell as it was.", "In our tests the cohesive energies of 22 transition metals missed by 0.4 eV per atom on average, and a compound carries its elements' errors in proportion.", "The states at the Fermi level are averaged over about 0.1 eV.", "A label such as Zn1 counts that element's sites, in the structure's order.", "The formation energy is relative to bcc Ba, fcc Pt and hcp Zn.", "Our list of phases has no other structure of this formula, so none was compared."], "values": {"formation_energy_eV_per_atom": -0.642, "energy_above_hull_meV_per_atom": 54, "cohesive_energy_eV_per_atom": 3.75, "band_gap_eV": 0.0, "states_at_fermi_level_per_eV_per_atom": 0.26, "unenhanced_sommerfeld_coefficient_mJ_per_K2_per_mol_of_atoms": 0.61, "density_g_per_cm3": 10.02, "volume_Å3_per_atom": 20.81, "magnetic_order": "none", "formation_energy_with_spin_orbit_eV_per_atom": -0.61, "band_gap_with_spin_orbit_eV": 0.0, "states_at_fermi_level_with_spin_orbit_per_eV_per_atom": 0.25, "dimensions_of_bonding": 3, "is_polar": false, "nearest_neighbours_Å": {"Pt–Zn": 2.5, "Ba–Pt": 3.35}, "neighbours": {"Ba": "8 Pt (4 at 3.35, 2 at 3.66 and 2 at 3.76 Å), 10 Zn (4 at 3.36, 2 at 3.66 and 4 at 3.76 Å) and 2 Ba at 4.15 Å", "Pt": "5 Zn (1 at 2.50 and 4 at 2.56 Å), 4 Pt (1 at 3.32, 2 at 3.50 and 1 at 3.75 Å) and 4 Ba (2 at 3.35, 1 at 3.66 and 1 at 3.76 Å)", "Zn1": "4 Pt at 2.50 Å, 4 Zn at 3.01 Å and 4 Ba at 3.66 Å", "Zn2": "4 Pt at 2.56 Å, 4 Zn (2 at 2.88 and 2 at 3.01 Å) and 4 Ba at 3.76 Å [2 more Zn at 3.75 Å]", "Zn3": "4 Pt at 2.56 Å, 2 Zn at 2.88 Å and 4 Ba at 3.36 Å"}, "lowest_mixture_of_other_formulas": [{"formula": "BaPt2Zn3", "space_group": "Cmcm", "share_of_atoms": 0.727, "formation_energy_eV_per_atom": -0.664, "structure_is_from": "Alexandria"}, {"formula": "BaPt3Zn2", "space_group": "P6/mmm", "share_of_atoms": 0.182, "formation_energy_eV_per_atom": -0.799, "structure_is_from": "Alexandria"}, {"formula": "BaPtZn", "space_group": "P6_3/mmc", "share_of_atoms": 0.091, "formation_energy_eV_per_atom": -0.738, "structure_is_from": "OQMD"}], "energy_above_that_mixture_meV_per_atom": 54}, "structure": {"cell": {"a": 5.764, "b": 10.588, "c": 15.008}, "sites": [["Ba", "8i", 0, 0, 0.3497], ["Pt", "16m", 0, 0.1566, 0.1249], ["Zn", "4a", 0, 0, 0], ["Zn", "8e", 0.25, 0.25, 0], ["Zn", "8f", 0.25, 0.25, 0.25]], "relaxed_in": "r²SCAN", "before_relaxation": {"source": "a calculated one from the Alexandria database", "space_group": "Fmmm", "cell": {"a": 5.854, "b": 10.571, "c": 15.265}, "sites": [["Ba", "8i", 0, 0, 0.3504], ["Pt", "16m", 0, 0.1569, 0.1256], ["Zn", "4a", 0, 0, 0], ["Zn", "8e", 0.25, 0.25, 0], ["Zn", "8f", 0.25, 0.25, 0.25]]}}, "notes_on_the_results": {"notes": ["No lower state came from starting with parallel spins.", "Its electrons could fill whole bands, but these overlap the next by at least 0.98 eV."]}, "run_times": {"relaxation_and_ground_state": ["The learned potential PET-MAD, first guess at the structure, which DFT may not use (11 atoms): 14 s on 4 vCPUs (AMD EPYC).", "Our DFT code, r²SCAN single point, 4 runs (11 atoms): from 10 s (144 k-points, light settings) to 21 s (144 k-points, spin-polarised, light settings) on 4 vCPUs (AMD EPYC), summing to 62 s.", "Our DFT code, r²SCAN single point (11 atoms, 480 k-points): 10 s on 16 vCPUs (AMD EPYC).", "Our DFT code, r²SCAN relaxation (11 atoms, 160 k-points, 6 steps): 13 s on 16 vCPUs (AMD EPYC).", "Our DFT code, r²SCAN single point with band energies (11 atoms, 240 k-points, bands at 195 k-points): 18 s on 16 vCPUs (AMD EPYC).", "Our DFT code, r²SCAN single point with density of states (11 atoms, 5×5×5 k-mesh, 10×10×10 k-mesh for the density of states): 11 s on 16 vCPUs (AMD EPYC).", "Our DFT code, r²SCAN+SOC single point with density of states (11 atoms, 5×5×5 k-mesh, 10×10×10 k-mesh for the density of states): 46 s on 16 vCPUs (AMD EPYC).", "Together these used 31 vCPU-minutes."]}}